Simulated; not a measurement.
{"formula": "AuInSn", "space_group": "F-43m", "property": "band gap", "method": {"name": "HSE06, without phonons or spin–orbit coupling", "program": "dft", "known_error": "In our tests HSE06 closed several narrow gaps, of up to 0.3 eV, and an optical one of 0.75 eV. A zero can also be false where the real crystal has a lower symmetry."}, "notes": ["The remaining notes are on the crystal's structure and ground state.", "r²SCAN puts grey tin, the reference for Sn, about 0.1 eV per atom too far below white tin, the metal (against the real difference in Mehl et al., arXiv:2010.07168). So a metal's formation energy can be about 0.1 eV too high for each Sn atom, as our fit to measured intermetallics also finds, with a wide scatter. That changes its energy above the hull only where elemental Sn is a competing phase."], "structure": {"cell": {"a": 6.639}, "sites": [["Au", "4a", 0, 0, 0], ["In", "4c", 0.25, 0.25, 0.25], ["Sn", "4d", 0.75, 0.75, 0.75]], "relaxed_in": "r²SCAN", "starting_structure": "a calculated one from the Alexandria database"}, "values": {"band_gap_eV": 0.0, "band_gap_with_spin_orbit_eV": null}, "ground_state": {"method": "r²SCAN", "program": "dft", "energy_above_hull_meV_per_atom": 14, "band_gap_eV": 0.0, "band_gap_with_spin_orbit_eV": 0.0, "magnetic_order": "none"}, "notes_on_the_results": {"notes": ["HSE06 with spin–orbit coupling wasn't run, since so plain a metal would have no gap with it either."]}, "run_times": {"this_property": ["HSE06 single point with band energies (3 atoms, 6×6×6 k-mesh, bands at 4 k-points): 12 s on 16 vCPUs (AMD EPYC)."]}}